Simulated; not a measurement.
{"property": "core-level binding energies and their shifts (XPS)", "surface": "bare RuAl(110)", "species": "SiMe4 (tetramethylsilane), adsorbed whole. 1 of its H is bonded to 1 Ru of the surface.", "structure_from": "r²SCAN+rVV10 in our DFT code relaxed it, after a search with a learned potential. It's the lowest structure found in which the adsorbate stays whole, and its reactions, which may lead lower, weren't searched for. In that functional it lies at -0.71 eV from the clean slab and the free adsorbate.", "series": ["Core levels after adsorption of trimethylsilyl compounds, Me3SiX, on bare RuAl(110), changing the group X", "Core levels after adsorption of the methylchlorosilanes on bare RuAl(110), changing the number of Cl", "Core levels after adsorption of the methylsilanes on bare RuAl(110), changing the number of methyl groups", "Core levels after adsorption of the compounds SiX4 on bare RuAl(110), changing the ligands", "Core levels after adsorption of SiMe4 on bare silicides and aluminides, changing the compound"], "slab": "The slab was cut from the bulk crystal, with 4 atomic layers. The lowest 2 are held at the bulk's places. Here its cell has 32 Ru, 32 Al, Si, 4 C and 12 H in all, on 1.00 nm², which makes 1.00 of the added species per nm².", "definition": "A binding energy is the energy that takes one electron out of that atom's core shell, with the other electrons relaxed and the nuclei held, as in the main line of an X-ray photoelectron spectrum (XPS). It counts from the Fermi level. For a shift from a gas, the clean face's work function is added. A shift is this line less the other, so that a positive one is a higher binding energy. Its initial-state part is the change in the depth of the shell's Kohn–Sham level without a hole, and its final-state part is the rest, which is negative where the hole is better screened. Satellites, multiplets and vibrations are left out.", "method": "Plane-wave PAW DFT in VASP 6.6.1, in r²SCAN, RPBE and PBEsol, all on that one structure, with a cutoff of 450 eV, real-space projectors, Gaussian smearing of 0.15 eV, a Γ-centred 3×3 mesh, and the Coulomb kernel cut off across the vacuum. The PAW files are Ru, Al_GW, Si_GW, C and H. Each energy is the difference of two self-consistent total energies, with and without the hole (ΔSCF). The hole is spherical and has no spin, and the rest of the core is frozen. The runs have no spin. The electron goes to the Fermi level. Our own classical correction, for a charge and its mirror image with the calculated dipole, takes out the repulsion of the hole's periodic images. Charges are Bader's, from critic2, and count the hole's own. They're only a rough guide to a shift, since a hole makes its atom's basin swell, and the border between two atoms of one element moves easily. So a species' gain of Bader electrons overstates what the hole draws from the slab, most of all where its atom is bonded to the surface. A bond here is a distance within about 0.4 Å of the sum of two covalent radii.", "scale": "The calculation gives only differences, so each functional is made to match one measured line of each element, which no shift depends on: Si 2p3/2 at 107.1 eV in SiH4 gas (our estimate from the 107.3 eV that Ozaki et al., 2016 give for Si 2p, which we take for the doublet's centre); C 1s at 290.84 eV in CH4 gas (as given by Wang and Chong, 2025); Ru 3d5/2 at 280 eV from the Fermi level in ruthenium (as given by the X-Ray Data Booklet); Al 2p3/2 at 72.7 eV from the Fermi level in aluminium (as given by Preobrajenski et al., 2021).", "known_errors": "Our lab check was on faces of metals, clean and with atoms or small molecules. r²SCAN missed 19 measured shifts of the substrate's own top atoms by 0.07 eV on average, or 20% of their mean size (RPBE by 0.06 eV and PBEsol by 0.06 eV), and by 0.1 at most, and had the right sign in 15 of the 15 of 0.2 eV or more. It missed 34 binding energies by 0.20 eV on average, or 0.05% (RPBE by 0.26 eV and PBEsol by 0.27 eV), and by 0.7 at most. In a change of those from one species or surface to another it missed by 0.29 eV, or 23% of the changes' mean size. That met our own marks. It had no case like this one, with such a species on this sort of substrate, so these values' errors may be larger. The scale of Ru and Al is set in a metallic crystal, and carries over to other materials less well. On such scales r²SCAN's binding energies of gases were off from measurements by -0.1 to +0.1 eV for Sn, -1.2 to -0.3 eV for Ti, -1.1 to -0.3 eV for Cr, +0.3 to +0.4 eV for Fe and +0.2 to +0.9 eV for Co (at most 0.3%), and no other element was tested. A distance between such a line and another element's has that error too, and shifts between like compounds should be surer. On the molecules by which we chose the PAW files, r²SCAN's shifts differed on average from those of all-electron PySCF, whose whole core relaxes, by 0.18 eV for Si (7%; 6 molecules; 0.11 eV in the final-state part alone), 0.05 eV for C (1%; 10 molecules; 0.03 eV in the final-state part alone), 0.34 eV for Ru (5%; 3 molecules; 0.07 eV in the final-state part alone) and 0.15 eV for Al (6%; 6 molecules; 0.09 eV in the final-state part alone). In tests on Al, Cu or Ru, a line moved by 0.02 eV on average and 0.07 at most with the holes twice as far apart, at the same coverage (6 holes, in PBEsol); by 0.01 eV on average and 0.02 at most with a finer k-mesh (6 holes, in PBEsol); by 0.04 eV on average and 0.14 at most with a cutoff of 600 eV and exact projectors (6 holes, in r²SCAN). At the top of a tall species the holes' distance moved one by 0.11 eV. No thicker slab of a metal was tested. No shift of a surface species from a free molecule was checked against measurements, and such a one also has the error of the face's vacuum level. The lines are for this coverage, and include the field of the species in the other cells. In three PBEsol tests outside metals, a quarter of the coverage moved a line by 0.14 to 0.37 eV, or 14 to 27% of the species' change to the vacuum level. A line also depends on its structure: bonds 0.02 Å shorter moved one molecule's Hf 4f by 0.22 eV.", "substrate": {"about": "Its own lines are of a hole in a supercell of 128 atoms of the bulk crystal, at the slab's calculated lattice. The scales' crystals have lattices of their own, so even a pure metal's line can differ a little from the one that sets its scale.", "binding_energy_eV": {"Ru 3d5/2": {"r²SCAN": 278.67, "RPBE": 278.71, "PBEsol": 278.68}, "Al 2p3/2": {"r²SCAN": 71.62, "RPBE": 71.71, "PBEsol": 71.67}}, "clean_face's_work_function_eV": {"r²SCAN": 4.75, "RPBE": 4.58, "PBEsol": 4.8}, "work_function_with_the_species_in_r²SCAN_eV": 4.05}, "lines": [{"line": "Si 2p3/2", "atom": "Si1", "which_is": "Si in SiMe4, bonded to 4 C", "atoms_like_it_with_itself": 1, "bond_lengths_ang": {"C": [1.87, 1.87, 1.88, 1.88]}, "height_over_the_clean_face's_outermost_heavy_atom_ang": 4.0, "doubt": "With a hole in every cell the work function is under 2 eV, so the species probably draws too many electrons. In one such test, putting the holes twice as far apart cut those by 30%, and the line by 0.11 eV.", "binding_energy_eV": {"r²SCAN": 100.32, "RPBE": 100.33, "PBEsol": 100.29}, "shifts": [{"from": "free SiMe4's Si bonded to 4 C", "eV": {"r²SCAN": -0.63, "RPBE": -0.73, "PBEsol": -0.65}, "initial-state_part_in_r²SCAN_eV": 1.0, "final-state_part_in_r²SCAN_eV": -1.63}], "in_r²SCAN": {"bader_charge_without_and_with_the_hole_e": [2.79, 1.85], "species'_gain_of_bader_electrons_with_the_hole": 0.33, "correction_for_the_hole's_images_already_included_eV": -0.22}}, {"line": "C 1s", "atom": "C2", "which_is": "C in SiMe4, bonded to 3 H and Si", "atoms_like_it_with_itself": 4, "bond_lengths_ang": {"H": [1.09, 1.09, 1.09], "Si": [1.87]}, "height_over_the_clean_face's_outermost_heavy_atom_ang": 5.7, "doubt": "With a hole in every cell the work function is under 2 eV, so the species probably draws too many electrons. In one such test, putting the holes twice as far apart cut those by 30%, and the line by 0.11 eV. The hole draws much of an electron from the slab, although it lies over 4 Å above the surface. That state may be weak in a spectrum, whose main line would then lie higher.", "binding_energy_eV": {"r²SCAN": 284.91, "RPBE": 284.86, "PBEsol": 284.84}, "shifts": [{"from": "free SiMe4's C bonded to 3 H and Si", "eV": {"r²SCAN": -0.08, "RPBE": -0.28, "PBEsol": -0.16}, "initial-state_part_in_r²SCAN_eV": 0.9, "final-state_part_in_r²SCAN_eV": -0.98}], "in_r²SCAN": {"bader_charge_without_and_with_the_hole_e": [-0.77, -1.4], "species'_gain_of_bader_electrons_with_the_hole": 0.51, "range_of_the_like_atoms'_initial-state_shifts_from_this_one_eV": [-0.11, 0.33], "correction_for_the_hole's_images_already_included_eV": -0.25}}, {"line": "Ru 3d5/2", "atom": "Ru3", "which_is": "surface Ru bonded to H, 6 Al and 4 Ru", "atoms_like_it_with_itself": 1, "bond_lengths_ang": {"H": [2.06], "Al": [2.58, 2.58, 2.59, 2.59, 2.59, 2.61], "Ru": [2.97, 3.01, 3.01, 3.03]}, "height_over_the_clean_face's_outermost_heavy_atom_ang": 0.1, "binding_energy_eV": {"r²SCAN": 278.6, "RPBE": 278.63, "PBEsol": 278.63}, "shifts": [{"from": "the substrate's own line", "eV": {"r²SCAN": -0.07, "RPBE": -0.08, "PBEsol": -0.05}, "initial-state_part_in_r²SCAN_eV": 0.05, "final-state_part_in_r²SCAN_eV": -0.12}], "in_r²SCAN": {"bader_charge_without_and_with_the_hole_e": [-1.71, -1.53], "correction_for_the_hole's_images_already_included_eV": 0.0}}], "agreement_of_the_functionals": {"shifts_whose_sign_they_agree_on": 1, "shifts_whose_sign_they_disagree_on": 0, "other_shifts_within_0.1_eV_of_zero_in_one_or_more": 2, "their_mean_span": "0.11 eV, or 42% of the shifts' mean size"}, "clean_face's_top_atoms'_binding_energies_in_r²SCAN_eV": ["Ru bonded to 6 Al and 4 Ru, 0.0 Å deep: 278.53", "Ru bonded to 8 Al and 6 Ru, 2.1 Å deep: 278.81"], "structure": {"about": "In Å, with z along the outward normal. The atoms with lines are numbered, and the rest of the species and the slab's nearest atoms follow.", "cell_ang": [[11.907, 0.0, 0.0], [-5.954, 8.42, 0.0], [0.0, 0.0, 23.0]], "atoms": ["Si1 0.00 0.00 0.00", "C2 0.00 0.82 1.68", "Ru3 -1.51 0.50 -3.93", "H -0.89 0.54 2.25", "H 0.00 1.91 1.58", "H 0.87 0.54 2.26", "C -1.50 0.55 -0.98", "H -1.49 1.62 -1.18", "H -1.47 -0.03 -1.94", "H -2.46 0.29 -0.52", "C 1.51 0.54 -0.97", "H 1.50 1.62 -1.17", "H 1.48 -0.03 -1.93", "H 2.47 0.29 -0.51", "C 0.00 -1.86 0.15", "H -0.89 -2.22 0.69", "H 0.88 -2.22 0.69", "H 0.00 -2.34 -0.83", "Ru 1.52 0.50 -3.94", "Al -2.98 -1.62 -4.01", "Al -2.98 2.61 -4.00", "Al -2.97 0.50 -6.08", "Al 0.01 2.60 -4.02", "Al 0.00 -1.60 -4.03", "Al 0.00 0.50 -6.05", "Ru -4.48 0.50 -4.00", "Ru -1.49 -1.60 -6.09", "Ru -1.49 2.60 -6.09", "Al 2.99 -1.62 -4.01", "Al 2.99 2.61 -4.01"]}, "run_times": ["the ground state of a slab in VASP, in PBEsol and then RPBE and then r²SCAN (81 atoms): 910 s on 16 vCPUs (AMD EPYC).", "a core hole of a slab in VASP, in PBEsol and then RPBE and then r²SCAN, 3 runs (81 atoms): 1,010 to 1,848 s each on 16 vCPUs (AMD EPYC)."]}